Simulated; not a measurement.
{"material": "amorphous Mg₀.₉Sc₀.₁O₁.₀₅ on 4H-SiC", "family": "amorphous insulators on GaN and silicon carbide", "design": {"channel": "4H-SiC", "host": "Mg", "guest": "Sc", "share": 0.1, "nitrogen": 0}, "what": "one cell of amorphous Mg₀.₉Sc₀.₁O₁.₀₅", "formula": "Mg56Sc6O65", "method": "Quenched from the melt with the learned potential PET-MAD, which also gave the vibrations, and relaxed with its cell in r²SCAN (our DFT code). The gap with vibrations is from one snapshot, so its difference from the gap at rest is noisy. A gap is at Γ. It passes over one filled level for every 20 anions, and up to as many empty ones that are spread over fewer than ten atoms. The optical permittivity is from r²SCAN in VASP.", "check_against_measurements": {"summary": "Barriers for holes were compared with 18 photoemission values from three groups, mostly of simple oxides on GaN. A change of insulator within one group's values was 0.63 eV off, against 1.03 eV for predicting no change, but among the metal oxides alone it was hardly better than predicting no change. Barriers for electrons failed the same check (1.6 eV off, no better than no change), and oxynitrides, the interface's own dipole and the other properties are unchecked.", "properties": {"barrier for holes": {"bar": "missed, with an error in a change of 0.63 eV, where 0.5 was allowed and predicting no change gives 1.03", "least_change_taken_as_resolved": "0.65 eV"}}, "failed": {"barrier for electrons": "an error in a change of 1.63 eV, against a bar of 0.50 and 1.60 for predicting no change"}}, "known_limit": "Against 12 measured cases on GaN and SiC, ten of this method's conduction edges were within about 0.8 eV, as often high as low. MgO's was about 3 eV too low, and that of an oxide of Al and Ti 1.5 eV too high. So a change in the barrier for electrons between insulators was no better than predicting none.", "caveats": ["By our own rule, a cell is partly crystallised if its cations' strongest Bragg peak is over half a perfect crystal's. Glassy ones have 0.15 to 0.4 of it, and some lie between.", "The hybrid's gaps of these glasses can miss those of real films by about 2 eV either way. Silica's is 9.9 eV against a measured 8.9 (Afanas'ev and Stesmans, 2000), and MgO's barriers on GaN are 2.3 eV for holes and 0.1 for electrons, against a measured 1.2 and 2.8 (Supardan and colleagues, 2019)."], "quench_ps": 14.1, "partly_crystallised": false, "density_g_cm3": 3.087, "optical_permittivity_zz": 3.067, "gap_ev": {"r2scan": 3.623, "hse06": 4.556, "dielectric_dependent_pbe0": 6.008, "dielectric_dependent_pbe0_with_vibrations": 5.65}, "cations": {"Mg": {"anions_around": 4.732, "median_bond_angstrom": 2.033}, "Sc": {"anions_around": 5.333, "median_bond_angstrom": 2.1}}, "largest_force_left_ev_angstrom": 0.033, "structure_from_learned_potential": {"lattice_angstrom": [[11.301, 0.0, 0.0], [0.0, 11.301, 0.0], [0.0, 0.0, 11.301]], "sites_fractional": [["Mg", 0.5335, 0.014, 0.0758], ["O", 0.9772, 0.3244, 0.4204], ["O", 0.0355, 0.6334, 0.6878], ["Mg", 0.9486, 0.0448, 0.8214], ["Mg", 0.671, 0.4598, 0.665], ["Mg", 0.5225, 0.7592, 0.3211], ["O", 0.2844, 0.5934, 0.7901], ["Mg", 0.0679, 0.2164, 0.3048], ["Sc", 0.0464, 0.2185, 0.5699], ["O", 0.3208, 0.0154, 0.5944], ["O", 0.1899, 0.7568, 0.2603], ["O", 0.4986, 0.8823, 0.4615], ["Mg", 0.1417, 0.9234, 0.4059], ["O", 0.2457, 0.9579, 0.0601], ["Mg", 0.3904, 0.8243, 0.8345], ["O", 0.4685, 0.4269, 0.6799], ["Mg", 0.9844, 0.4783, 0.2976], ["O", 0.7993, 0.5886, 0.7884], ["O", 0.7244, 0.532, 0.0415], ["Sc", 0.9219, 0.4905, 0.704], ["O", 0.5121, 0.1399, 0.4553], ["Mg", 0.722, 0.6216, 0.2152], ["Mg", 0.4528, 0.538, 0.5189], ["O", 0.2039, 0.4851, 0.0216], ["O", 0.4105, 0.653, 0.3937], ["O", 0.7105, 0.0262, 0.0703], ["O", 0.0642, 0.1132, 0.7115], ["Sc", 0.806, 0.3657, 0.4378], ["Mg", 0.4797, 0.7541, 0.0599], ["Mg", 0.2899, 0.1232, 0.2082], ["O", 0.8154, 0.4999, 0.5603], ["O", 0.0198, 0.5993, 0.1529], ["Mg", 0.8123, 0.8903, 0.0803], ["Mg", 0.2106, 0.7179, 0.6914], ["Mg", 0.2015, 0.6186, 0.1446], ["O", 0.5454, 0.1798, 0.9582], ["Mg", 0.268, 0.1294, 0.4644], ["Mg", 0.032, 0.4629, 0.051], ["Mg", 0.6907, 0.1369, 0.4596], ["O", 0.7694, 0.7918, 0.9443], ["Mg", 0.717, 0.1713, 0.9624], ["Sc", 0.2272, 0.6369, 0.4027], ["O", 0.5939, 0.6149, 0.6075], ["Mg", 0.3435, 0.5649, 0.9481], ["Mg", 0.8008, 0.4174, 0.9316], ["Mg", 0.4635, 0.2663, 0.0783], ["O", 0.4059, 0.7629, 0.6718], ["O", 0.1209, 0.1219, 0.1657], ["Mg", 0.5532, 0.5014, 0.0488], ["O", 0.9856, 0.8932, 0.335], ["Mg", 0.2751, 0.4135, 0.6682], ["O", 0.2944, 0.2449, 0.0729], ["Mg", 0.3019, 0.8706, 0.1963], ["O", 0.8471, 0.7849, 0.5214], ["O", 0.5128, 0.6506, 0.9086], ["O", 0.0847, 0.0918, 0.4424], ["O", 0.5077, 0.9281, 0.9134], ["Mg", 0.1255, 0.5392, 0.8522], ["O", 0.2855, 0.14, 0.8584], ["Mg", 0.2766, 0.381, 0.4254], ["O", 0.459, 0.3927, 0.4214], ["Mg", 0.5324, 0.3121, 0.821], ["O", 0.1794, 0.7863, 0.522], ["O", 0.2946, 0.9886, 0.3361], ["O", 0.9697, 0.4384, 0.8924], ["Mg", 0.7436, 0.6432, 0.5064], ["Mg", 0.2184, 0.0408, 0.7321], ["O", 0.2237, 0.2758, 0.5606], ["Mg", 0.4801, 0.0043, 0.3362], ["Mg", 0.2188, 0.3614, 0.1737], ["O", 0.0457, 0.69, 0.9184], ["O", 0.0412, 0.3524, 0.1802], ["Mg", 0.5244, 0.2633, 0.3186], ["O", 0.6393, 0.9202, 0.6703], ["O", 0.2717, 0.5229, 0.5344], ["O", 0.991, 0.8807, 0.0538], ["O", 0.5417, 0.3839, 0.1809], ["O", 0.9331, 0.3122, 0.683], ["O", 0.8365, 0.0979, 0.5528], ["O", 0.7008, 0.3514, 0.806], ["O", 0.4781, 0.1294, 0.2035], ["O", 0.8348, 0.7573, 0.192], ["O", 0.7328, 0.995, 0.3568], ["Mg", 0.691, 0.6464, 0.9083], ["Mg", 0.1846, 0.1117, 0.0016], ["O", 0.3044, 0.7216, 0.032], ["Mg", 0.5062, 0.2829, 0.5696], ["Mg", 0.0401, 0.275, 0.8208], ["Mg", 0.9631, 0.2125, 0.0976], ["Sc", 0.7041, 0.9316, 0.8366], ["O", 0.1768, 0.3759, 0.7986], ["O", 0.8037, 0.4788, 0.295], ["Mg", 0.0257, 0.9863, 0.184], ["Mg", 0.4476, 0.514, 0.2782], ["Sc", 0.1572, 0.8315, 0.9698], ["O", 0.5087, 0.1706, 0.7089], ["O", 0.2195, 0.8681, 0.8062], ["O", 0.6761, 0.7043, 0.3648], ["O", 0.8786, 0.8943, 0.7618], ["Mg", 0.7451, 0.1065, 0.2226], ["O", 0.2507, 0.2507, 0.3203], ["Mg", 0.5612, 0.7862, 0.591], ["Mg", 0.919, 0.731, 0.799], ["Mg", 0.7944, 0.8321, 0.3518], ["Mg", 0.0109, 0.7322, 0.2685], ["O", 0.6836, 0.2994, 0.5604], ["O", 0.4803, 0.8765, 0.1895], ["Mg", 0.3422, 0.8563, 0.5314], ["O", 0.8031, 0.2857, 0.0559], ["Mg", 0.7767, 0.22, 0.6925], ["O", 0.5334, 0.6294, 0.17], ["Mg", 0.9132, 0.045, 0.3998], ["Mg", 0.4575, 0.601, 0.7419], ["Mg", 0.4482, 0.0897, 0.85], ["Mg", 0.7241, 0.3688, 0.1856], ["O", 0.2653, 0.5024, 0.2704], ["O", 0.9136, 0.1153, 0.2375], ["O", 0.0402, 0.6135, 0.3967], ["O", 0.7769, 0.0948, 0.8224], ["O", 0.7047, 0.2493, 0.319], ["Mg", 0.4977, 0.0337, 0.5977], ["O", 0.0188, 0.1539, 0.944], ["Mg", 0.8088, 0.9316, 0.6083], ["O", 0.4399, 0.409, 0.9455], ["Mg", 0.006, 0.7118, 0.5324], ["Mg", 0.284, 0.3174, 0.9176], ["Mg", 0.9308, 0.7063, 0.0474]]}, "structure_after_r2scan": {"lattice_angstrom": [[11.151, 0.054, -0.063], [0.054, 11.248, 0.148], [-0.063, 0.148, 11.457]], "sites_fractional": [["Mg", 0.5314, 0.0144, 0.0767], ["O", 0.9775, 0.3223, 0.4177], ["O", 0.0372, 0.6314, 0.6886], ["Mg", 0.951, 0.0418, 0.8274], ["Mg", 0.666, 0.4567, 0.6595], ["Mg", 0.5241, 0.7592, 0.3249], ["O", 0.2847, 0.6014, 0.7939], ["Mg", 0.0668, 0.2133, 0.3033], ["Sc", 0.0405, 0.2119, 0.5683], ["O", 0.3217, 0.0155, 0.5975], ["O", 0.1869, 0.7578, 0.2567], ["O", 0.5012, 0.878, 0.4612], ["Mg", 0.1392, 0.921, 0.4013], ["O", 0.2517, 0.9557, 0.058], ["Mg", 0.3954, 0.8176, 0.8355], ["O", 0.4662, 0.4249, 0.6778], ["Mg", 0.9853, 0.4774, 0.2937], ["O", 0.7986, 0.5969, 0.7852], ["O", 0.7273, 0.5314, 0.0388], ["Sc", 0.9184, 0.4897, 0.707], ["O", 0.5106, 0.1397, 0.4578], ["Mg", 0.7219, 0.6231, 0.2177], ["Mg", 0.4496, 0.5377, 0.5175], ["O", 0.2052, 0.4833, 0.0214], ["O", 0.4087, 0.6514, 0.3888], ["O", 0.7086, 0.0276, 0.0771], ["O", 0.0627, 0.1112, 0.7142], ["Sc", 0.8066, 0.3685, 0.4383], ["Mg", 0.482, 0.7566, 0.0616], ["Mg", 0.2933, 0.1235, 0.212], ["O", 0.814, 0.4998, 0.5609], ["O", 0.0183, 0.5996, 0.1506], ["Mg", 0.8091, 0.891, 0.0813], ["Mg", 0.2131, 0.7261, 0.6918], ["Mg", 0.2002, 0.6178, 0.1442], ["O", 0.5438, 0.1794, 0.9587], ["Mg", 0.2683, 0.1273, 0.4646], ["Mg", 0.0307, 0.4663, 0.0474], ["Mg", 0.6916, 0.1386, 0.4617], ["O", 0.7664, 0.7938, 0.9483], ["Mg", 0.7172, 0.167, 0.9656], ["Sc", 0.2249, 0.6376, 0.4003], ["O", 0.59, 0.615, 0.6061], ["Mg", 0.3436, 0.5683, 0.9491], ["Mg", 0.7989, 0.4139, 0.9324], ["Mg", 0.467, 0.2674, 0.0782], ["O", 0.4039, 0.766, 0.6711], ["O", 0.1237, 0.118, 0.1673], ["Mg", 0.5553, 0.5032, 0.0505], ["O", 0.9813, 0.8917, 0.3322], ["Mg", 0.2715, 0.4051, 0.6625], ["O", 0.296, 0.245, 0.0741], ["Mg", 0.3036, 0.8711, 0.1991], ["O", 0.8489, 0.7864, 0.5241], ["O", 0.5113, 0.6574, 0.9061], ["O", 0.0842, 0.0875, 0.4422], ["O", 0.5109, 0.9274, 0.9127], ["Mg", 0.1254, 0.5423, 0.8473], ["O", 0.2848, 0.1445, 0.8593], ["Mg", 0.2735, 0.3803, 0.4228], ["O", 0.4593, 0.3934, 0.4215], ["Mg", 0.5322, 0.3128, 0.8207], ["O", 0.1791, 0.7854, 0.5188], ["O", 0.2979, 0.9844, 0.3396], ["O", 0.968, 0.437, 0.8906], ["Mg", 0.7425, 0.6468, 0.5113], ["Mg", 0.2209, 0.0426, 0.7343], ["O", 0.221, 0.2722, 0.558], ["Mg", 0.4901, 0.0037, 0.3392], ["Mg", 0.2194, 0.3606, 0.1728], ["O", 0.0459, 0.6901, 0.9194], ["O", 0.0397, 0.3518, 0.1773], ["Mg", 0.5227, 0.2646, 0.32], ["O", 0.6399, 0.9214, 0.6702], ["O", 0.2691, 0.5204, 0.5318], ["O", 0.9907, 0.8828, 0.0519], ["O", 0.5407, 0.3839, 0.1815], ["O", 0.9335, 0.3117, 0.6805], ["O", 0.8421, 0.099, 0.5512], ["O", 0.7023, 0.3546, 0.8027], ["O", 0.4831, 0.1293, 0.2062], ["O", 0.8335, 0.7581, 0.1918], ["O", 0.7276, 0.9964, 0.3598], ["Mg", 0.692, 0.648, 0.9066], ["Mg", 0.1882, 0.1119, 0.004], ["O", 0.3052, 0.719, 0.035], ["Mg", 0.5049, 0.2818, 0.5693], ["Mg", 0.0439, 0.2715, 0.8167], ["Mg", 0.9633, 0.2129, 0.0962], ["Sc", 0.7041, 0.931, 0.8353], ["O", 0.1773, 0.3796, 0.7966], ["O", 0.8035, 0.4785, 0.2931], ["Mg", 0.0225, 0.9855, 0.1824], ["Mg", 0.4475, 0.5148, 0.278], ["Sc", 0.1598, 0.8311, 0.9708], ["O", 0.5123, 0.1699, 0.7105], ["O", 0.221, 0.8698, 0.8093], ["O", 0.6799, 0.7018, 0.3651], ["O", 0.8797, 0.8945, 0.7642], ["Mg", 0.7407, 0.1088, 0.2249], ["O", 0.2527, 0.2491, 0.3206], ["Mg", 0.5603, 0.7876, 0.5958], ["Mg", 0.9236, 0.7296, 0.7945], ["Mg", 0.795, 0.8329, 0.3525], ["Mg", 0.0068, 0.7316, 0.2639], ["O", 0.6827, 0.2991, 0.56], ["O", 0.4833, 0.8759, 0.1902], ["Mg", 0.3418, 0.8613, 0.5269], ["O", 0.7983, 0.2835, 0.0574], ["Mg", 0.7756, 0.2212, 0.6953], ["O", 0.5364, 0.6282, 0.1694], ["Mg", 0.9113, 0.0436, 0.3973], ["Mg", 0.4546, 0.5989, 0.7411], ["Mg", 0.4482, 0.0898, 0.8509], ["Mg", 0.7265, 0.3688, 0.1865], ["O", 0.2615, 0.5006, 0.2708], ["O", 0.9121, 0.1163, 0.2369], ["O", 0.0372, 0.6124, 0.3939], ["O", 0.777, 0.0948, 0.8265], ["O", 0.7054, 0.2508, 0.3224], ["Mg", 0.4988, 0.035, 0.6023], ["O", 0.0194, 0.1547, 0.9452], ["Mg", 0.813, 0.9316, 0.6098], ["O", 0.444, 0.4123, 0.945], ["Mg", 0.0071, 0.7059, 0.5306], ["Mg", 0.2835, 0.3238, 0.9207], ["Mg", 0.9266, 0.7085, 0.0431]]}, "run_times": ["r²SCAN and HSE06 on the channel's crystal in our DFT code (8 atoms): 8 s on 16 vCPUs (Intel Xeon).", "melt, quench and vibrations of the glass with PET-MAD, 6 runs (127 atoms): 2,487 to 2,578 s each on 4 vCPUs (AMD EPYC).", "r²SCAN relaxation of the glass in our DFT code, 6 runs (127 atoms): 144 to 797 s each on 16 vCPUs (AMD EPYC).", "levels of the glass in our DFT code, once with HSE06 and twice with dielectric-dependent PBE0, 6 runs (127 atoms): 471 to 939 s each on 16 vCPUs (AMD EPYC, Intel Xeon).", "melt and quench of the insulator on the channel with PET-MAD, 10 runs (301 atoms): 1,082 to 2,079 s each on 16 vCPUs (AMD EPYC, Intel Xeon).", "r²SCAN relaxation of the stack in our DFT code, 10 runs (397 atoms): 174 to 667 s each on 16 vCPUs (AMD EPYC, Intel Xeon)."]}